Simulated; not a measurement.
{"formula": "CdBeS2", "space_group": "Pna2_1", "property": "phonon spectrum", "method": {"name": "harmonic phonons by finite displacements in r²SCAN", "program": "The DFT code for the forces and phonopy 4.13 for the interpolation, with our own scripts for the force constants and sums", "known_error": "In our tests of r²SCAN on insulators without moments, the highest optical frequency at Γ, without any longitudinal shift, was typically 1.3% from the measured one (91 crystals) and the entropy at 298 K 1.2% (62), with nine in ten within about 6 and 4%, but one soft polar mode was 30% too low."}, "notes": ["The force constants are from frozen waves at 8 distinct wavevectors, on a superlattice that is at least 12 Å across.", "The LO–TO splitting is from Born charges and ε∞ found by perturbation theory with r²SCAN.", "The optical frequencies at Γ are without the shift of the longitudinal modes.", "The sums over the modes are given whether or not the crystal survives to each temperature, and leave out anharmonicity and thermal expansion.", "An instability between the calculated wavevectors could be missed, as could a weak one to a uniform strain.", "The Debye temperature is that of a Debye spectrum with the same mean frequency, and can lie far from the usual one, which rests on the sound waves.", "The dispersion's lines are in the reciprocal axes of the conventional cell, and run from Γ up to the wave that doubles the primitive cell. A point with * is interpolated, which is least sure for the lowest branches, and can make a real mode imaginary. At ζ = 0 the longitudinal modes have their shift for that direction.", "Wavevectors q are in the reciprocal axes of the conventional cell.", "The remaining notes are on the crystal's structure and ground state.", "The gap in r²SCAN is typically 20 to 30% too narrow, by our tests."], "structure": {"cell": {"a": 6.443, "b": 7.657, "c": 6.196}, "sites": [["Cd", "4a", 0.0892, 0.1223, 0], ["Be", "4a", 0.0707, 0.6257, 0.0008], ["S", "4a", 0.0502, 0.596, 0.6592], ["S", "4a", 0.1111, 0.1543, 0.5927]], "relaxed_in": "r²SCAN", "starting_structure": "a calculated one from the Alexandria database"}, "values": {"has_imaginary_modes": false, "highest_frequency_cm-1": 589, "optical_frequencies_at_gamma_cm-1": [60, 63, 64, 75, 76, 86, 89, 92, 94, 148, 156, 171, 183, 196, 219, 224, 253, 256, 261, 261, 274, 274, 281, 292, 297, 302, 302, 305, 307, 313, 317, 337, 340, 464, 473, 481, 493, 496, 500, 501, 509, 509, 537, 540, 556], "highest_longitudinal_frequency_at_gamma_cm-1": 589, "frequencies_at_zone_boundary_cm-1": {"q = (1/2, 0, 0)": [51, 51, 56, 56, 67, 67, 78, 78, 84, 84, 90, 90, 174, 174, 180, 180, 197, 197, 243, 243, 256, 256, 264, 264, 279, 279, 280, 280, 295, 295, 307, 307, 318, 318, 340, 340, 470, 470, 496, 496, 508, 508, 510, 510, 525, 525, 567, 567], "q = (0, 0, 1/2)": [52, 52, 54, 54, 67, 67, 70, 70, 90, 90, 92, 92, 165, 165, 180, 180, 208, 208, 244, 244, 258, 258, 262, 262, 278, 278, 288, 288, 289, 289, 305, 305, 319, 319, 339, 339, 476, 476, 476, 476, 521, 521, 521, 521, 539, 539, 555, 555], "q = (0, 1/2, 0)": [54, 54, 56, 56, 77, 77, 83, 83, 92, 92, 96, 96, 167, 167, 175, 175, 187, 187, 248, 248, 255, 255, 271, 271, 273, 273, 296, 296, 303, 303, 311, 311, 318, 318, 337, 337, 475, 475, 476, 476, 498, 498, 507, 507, 515, 515, 580, 580], "q = (0, 1/2, 1/2)": [58, 58, 67, 67, 70, 70, 84, 84, 88, 88, 100, 100, 171, 171, 185, 185, 221, 221, 232, 232, 250, 250, 254, 254, 278, 278, 285, 285, 301, 301, 310, 310, 317, 317, 337, 337, 475, 475, 477, 477, 510, 510, 521, 521, 530, 530, 565, 565], "q = (1/2, 0, 1/2)": [59, 59, 59, 59, 76, 76, 76, 76, 88, 88, 88, 88, 184, 184, 184, 184, 231, 231, 231, 231, 256, 256, 256, 256, 269, 269, 269, 269, 293, 293, 293, 293, 332, 332, 332, 332, 475, 475, 475, 475, 527, 527, 527, 527, 549, 549, 549, 549], "q = (1/2, 1/2, 1/2)": [63, 63, 65, 65, 74, 74, 80, 80, 93, 93, 96, 96, 186, 186, 187, 187, 229, 229, 231, 231, 253, 253, 256, 256, 273, 273, 279, 279, 291, 291, 294, 294, 326, 326, 330, 330, 474, 474, 476, 476, 516, 516, 529, 529, 539, 539, 558, 558], "q = (1/2, 1/2, 0)": [63, 63, 66, 66, 68, 68, 78, 78, 91, 91, 97, 97, 173, 173, 180, 180, 223, 223, 229, 229, 252, 252, 256, 256, 270, 270, 285, 285, 308, 308, 312, 312, 315, 315, 334, 334, 467, 467, 495, 495, 507, 507, 508, 508, 519, 519, 569, 569]}, "dispersion_cm-1": {"(ζ, 0, 0)": {"ζ = 0": [0, 0, 0, 60, 63, 65, 75, 76, 86, 89, 92, 94, 156, 161, 171, 183, 196, 219, 224, 253, 256, 261, 261, 274, 276, 281, 292, 297, 302, 305, 307, 311, 313, 317, 337, 341, 464, 481, 493, 496, 496, 500, 501, 509, 529, 537, 540, 578], "ζ = 1/4*": [32, 35, 56, 64, 65, 68, 74, 78, 79, 88, 89, 91, 160, 164, 175, 185, 190, 217, 229, 252, 257, 259, 263, 272, 277, 281, 281, 289, 294, 301, 309, 312, 315, 317, 338, 341, 464, 478, 494, 498, 501, 502, 505, 511, 525, 532, 552, 576], "ζ = 1/2": [51, 51, 56, 56, 67, 67, 78, 78, 84, 84, 90, 90, 174, 174, 180, 180, 197, 197, 243, 243, 256, 256, 264, 264, 279, 279, 280, 280, 295, 295, 307, 307, 318, 318, 340, 340, 470, 470, 496, 496, 508, 508, 510, 510, 525, 525, 567, 567]}, "(0, ζ, 0)": {"ζ = 0": [0, 0, 0, 60, 63, 64, 75, 76, 86, 89, 92, 94, 148, 156, 183, 188, 196, 219, 224, 253, 260, 261, 261, 274, 274, 284, 292, 297, 302, 302, 305, 309, 313, 317, 337, 340, 466, 473, 481, 493, 496, 501, 506, 509, 509, 537, 556, 589], "ζ = 1/4*": [30, 31, 57, 62, 65, 75, 78, 81, 85, 86, 92, 96, 154, 162, 178, 188, 189, 202, 238, 253, 256, 259, 261, 273, 274, 282, 294, 296, 298, 303, 311, 312, 315, 316, 336, 339, 468, 473, 479, 489, 494, 500, 504, 510, 511, 526, 567, 587], "ζ = 1/2": [54, 54, 56, 56, 77, 77, 83, 83, 92, 92, 96, 96, 167, 167, 175, 175, 187, 187, 248, 248, 255, 255, 271, 271, 273, 273, 296, 296, 303, 303, 311, 311, 318, 318, 337, 337, 475, 475, 476, 476, 498, 498, 507, 507, 515, 515, 580, 580]}, "(0, 0, ζ)": {"ζ = 0": [0, 0, 0, 60, 63, 64, 75, 76, 86, 89, 92, 94, 148, 170, 171, 187, 196, 219, 224, 253, 256, 261, 262, 274, 274, 281, 292, 298, 302, 305, 307, 310, 313, 317, 337, 340, 464, 473, 481, 496, 496, 500, 501, 509, 537, 540, 556, 570], "ζ = 1/4*": [33, 35, 58, 59, 66, 69, 74, 78, 80, 85, 90, 93, 154, 166, 173, 188, 189, 226, 227, 256, 257, 258, 262, 275, 275, 278, 287, 292, 295, 298, 304, 310, 312, 325, 330, 343, 469, 474, 480, 485, 505, 508, 517, 518, 536, 541, 553, 565], "ζ = 1/2": [52, 52, 54, 54, 67, 67, 70, 70, 90, 90, 92, 92, 165, 165, 180, 180, 208, 208, 244, 244, 258, 258, 262, 262, 278, 278, 288, 288, 289, 289, 305, 305, 319, 319, 339, 339, 476, 476, 476, 476, 521, 521, 521, 521, 539, 539, 555, 555]}}, "density_of_states": {"bin_width_cm-1": 40, "percent_of_modes": [1, 15, 10, 0, 9, 5, 15, 15, 6, 0, 0, 6, 9, 7, 3]}, "mean_frequency_cm-1": 277, "mean_frequency_by_element_cm-1": {"Cd": 103, "Be": 469, "S": 269}, "debye_temperature_of_the_mean_frequency_K": 532, "widest_gap_cm-1": 120, "branch_groups": [{"branches": 12, "range_cm-1": [0, 103], "kinetic_energy_percent": {"Cd": 83, "S": 15}}, {"branches": 24, "range_cm-1": [148, 344], "kinetic_energy_percent": {"S": 85}}, {"branches": 12, "range_cm-1": [464, 589], "kinetic_energy_percent": {"Be": 85, "S": 15}}], "zero_point_energy_meV_per_atom": 51.6, "vibrational_free_energy_meV_per_atom": {"50 K": 51, "100 K": 48, "200 K": 35, "298 K": 13, "600 K": -94, "1000 K": -293}, "vibrational_entropy_J_per_K_mol_atoms": {"50 K": 2.9, "100 K": 8.0, "200 K": 17.8, "298 K": 25.5, "600 K": 41.3, "1000 K": 53.7}, "isochoric_heat_capacity_J_per_K_mol_atoms": {"50 K": 5.0, "100 K": 10.4, "200 K": 17.7, "298 K": 20.9, "600 K": 23.8, "1000 K": 24.5}, "isochoric_specific_heat_at_298_K_J_per_g_K": 0.451, "mean_on_site_force_constant_N_per_m": {"Cd": 102, "Be": 124, "S": 154}, "rms_displacement_along_one_axis_at_298_K_Å": {"Cd": 0.108, "Be": 0.097, "S": 0.09}, "rms_displacement_along_one_axis_at_0_K_Å": {"Cd": 0.043, "Be": 0.069, "S": 0.049}, "rms_displacement_by_axis_at_298_K_Å": {"Cd": {"a": 0.111, "b": 0.106, "c": 0.108}, "Be": {"a": 0.098, "b": 0.097, "c": 0.097}, "S": {"a": 0.092, "b": 0.088, "c": 0.088}}}, "ground_state": {"method": "r²SCAN", "program": "dft", "energy_above_hull_meV_per_atom": 31, "magnetic_order": "none"}, "notes_on_the_results": {"notes": ["The zone's boundary is listed only where a wave doubles the cell. The softest mode there has 78% of its kinetic energy on Cd and 20% on S. Cd moves furthest."]}, "run_times": {"this_property": ["r²SCAN single point (16 atoms, 64 k-points): 20 s on 4 vCPUs (AMD EPYC).", "r²SCAN single point, 108 runs: from 7 s (16 atoms, 64 k-points) to 31 s (32 atoms, 32 k-points) on 16 vCPUs (AMD EPYC), summing to 32 min.", "r²SCAN DFPT permittivity and Born charges with their ground state (16 atoms, 36 k-points, further k-points of its own for the field's response): 21 s on 16 vCPUs (AMD EPYC).", "phonopy, phonon spectrum and thermal properties from given force constants (16 atoms): 4 s on 4 vCPUs (Intel Xeon).", "phonopy, phonon density of states from given force constants (16 atoms): 2 s on 4 vCPUs (Intel Xeon).", "phonopy, phonon dispersion from given force constants (16 atoms): 2 s on 4 vCPUs (Intel Xeon).", "Together these used 8.7 vCPU-hours."]}}